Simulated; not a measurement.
{"formula": "YH2", "space_group": "Fm-3m", "property": "relaxed structure and ground state", "method": {"name": "optB86b-vdW", "program": "VASP 6.6.1", "in_general": "The crystal is relaxed with density functional theory in VASP, a plane-wave PAW code, using optB86b-vdW, a nonlocal van der Waals functional, with spin. DFT starts from a learned potential's guess (PET-MAD or PET-OMat) where that lies near the starting structure, and from the starting structure too where the guess goes far. A few collinear magnetic orders are tried wherever a moment survives, and the relaxation keeps the starting symmetry unless such an order lowers it. All this is at 0 K, for perfectly ordered crystals, without zero-point energy, spin–orbit coupling or a Hubbard U. VASP gives the energies, forces and stresses, and our own optimiser moves the atoms and the cell, with the stress corrected for the finite cutoff."}, "structure": {"cell": {"a": 5.193}, "sites": [["Y", "4a", 0, 0, 0], ["H", "8c", 0.25, 0.25, 0.25]], "relaxed_in": "optB86b-vdW", "starting_structure": "a measured one from the Crystallography Open Database", "before_relaxation": {"space_group": "Fm-3m", "cell": {"a": 5.199}, "sites": [["Y", "4a", 0, 0, 0], ["H", "8c", 0.25, 0.25, 0.25]]}}, "values": {"volume_Å3_per_atom": 11.67, "density_g_per_cm3": 4.31, "formation_energy_eV_per_atom": -0.775, "band_gap_eV": 0.0, "magnetic_order": "none"}, "measured": ["Measured at an unlisted temperature: a = 5.199 Å (Wyckoff, Crystal Structures, volume 1, 1963; COD 9009050). The relaxed volume is 0.3% smaller."], "notes_on_the_results": {"notes": ["Relaxed YH₂: space group Fm-3m, 3 atoms in the primitive cell, 11.67 Å³ per atom, 4.31 g/cm³", "Neighbours: Y has 8 H at 2.25 Å and 12 Y at 3.67 Å [YH₈ cube]. H has 4 Y at 2.25 Å.", "Formation energy: −0.775 eV per atom, from hcp Y (space group P6_3/mmc) and H₂ molecules.", "Magnetism: no moments. No lower state came from starting with parallel spins.", "Band gap (optB86b-vdW): none, so it is a metal. The density of states at the Fermi level, averaged over about 0.1 eV, is 0.23 per eV per atom."]}, "run_times": {"this_calculation": ["The learned potential PET-MAD, first guess at the structure, which DFT may not use (3 atoms): 15 s on 4 vCPUs (Intel Xeon).", "VASP, optB86b-vdW single point, 3 runs (3 atoms, light settings): from 11 s (9×9×9 k-mesh) to 21 s (9×9×9 k-mesh, spin-polarised) on 16 vCPUs, summing to 50 s.", "The learned potential PET-OMat, finite-difference Hessian to precondition DFT's relaxation, 2 runs (3 atoms): 10 s each on 4 vCPUs (Intel Xeon).", "VASP, optB86b-vdW relaxation, 2 runs (3 atoms): 4.6 min (8×8×8 k-mesh, 5 steps) and 6.2 min (15×15×15 k-mesh, 8 steps) on 16 vCPUs (AMD EPYC).", "VASP, optB86b-vdW single point with band energies (3 atoms, 11×11×11 k-mesh, bands at 108 k-points): 31 s on 16 vCPUs (AMD EPYC).", "Together these used 3.3 vCPU-hours."]}}